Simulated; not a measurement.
{"formula": "NbNiCuAl", "space_group": "F-43m", "property": "optical response and colour of a metal", "method": {"name": "r²SCAN", "program": "dft", "known_error": "In our tests on 21 metals, its reflectance near 633 nm missed the measured one by 4 percentage points in the median, but by 19 to 28 in copper, TiN and AuAl₂, and in an earlier test by 38 in VN."}, "notes": ["The spectrum is that of independent particles, without local fields or spin–orbit coupling. The free electrons' damping isn't calculated, but taken as 0.1 eV. The transitions between bands are smeared by 0.1 eV, and their lifetimes, which would smooth peaks and dips, are left out.", "A reflectance is a flat surface's at normal incidence, and the colour is that of its mirror reflection in daylight. They and ε are means over polarisations. The film is free-standing and has that mean ε, and the sunlight is AM1.5G. The sphere is far smaller than the wavelength, and a value for a range is a mean over photon energy.", "r²SCAN puts the filled d bands of Cu too high, so any transitions from them begin too low, in a true metal by some tenths of an eV.", "The lowest plasmon is taken as the first energy at which ε₁ rises through zero with an ε₂ under 2, or under 5 if that zero is sharp. The strongest peak of energy loss can lie far higher. Over 8 eV ε₁ often grazes zero, so the plasmon can be many eV wide, and another zero could have counted. Its energy hasn't been tested against measurement."], "values": {"unscreened_plasma_energy_of_free_electrons_eV": 4.42, "lowest_plasmon_eV": 16.03, "interband_onset_eV": null, "reflectance_percent": {"450 nm": 46, "550 nm": 51, "633 nm": 51, "650 nm": 51}, "permittivity_at_633_nm": {"ε1": 5.1, "ε2": 21}, "interband_ε2": {"0.5 eV": 6.2, "0.75 eV": 17, "1 eV": 32, "1.25 eV": 29, "1.5 eV": 19, "2 eV": 20, "3 eV": 17, "5 eV": 8.7}, "colour_CIELAB": {"L*": 76, "a*": 0, "b*": 4, "C*": 4}, "sunlight_absorbed_by_an_opaque_piece_percent": 47, "daylight_through_a_10_nm_film_percent": 23, "absorption_of_a_small_sphere_in_water_um2_per_um3": {"400 to 700 nm": 12, "700 to 1350 nm": 5.0}, "mean_interband_ε2_from_800_to_2500_nm": 22}, "structure": {"cell": {"a": 6.004}, "sites": [["Nb", "4a", 0, 0, 0], ["Ni", "4c", 0.25, 0.25, 0.25], ["Cu", "4d", 0.75, 0.75, 0.75], ["Al", "4b", 0.5, 0.5, 0.5]], "relaxed_in": "r²SCAN", "starting_structure": "a calculated one from the Open Quantum Materials Database"}, "ground_state": {"method": "r²SCAN", "program": "dft", "energy_above_hull_meV_per_atom": 76, "magnetic_order": "none"}, "notes_on_the_results": {"notes": ["The mean ε₁ first rises through zero at 0.67 eV, but with an ε₂ of 18 that is too damped to count as a plasmon. The lowest zero that is sharp, or has little loss, is the plasmon at 16.03 eV.", "Up to 8 eV, the mean ε₂ of the transitions between bands has local peaks of 32 at 1.1 eV, 19 at 3.7 eV and 9.5 at 6.4 eV. It is already over 1 at 0.3 eV, the lowest energy that is looked at, so no onset is given. A clear window, in which it stays under 1 just above the plasmon, is looked for only where the plasmon lies under 5 eV.", "Between 0.5 and 5 eV, a small sphere of it in water absorbs with its most prominent peak at 3.29 eV, where its cross-section for each volume is 21 μm² per μm³ and ε is 3.0 + 14i. By 5 eV that cross-section has risen further, to 61. The sphere's plasmon needs ε₁ near −3.5 and a small ε₂."]}, "run_times": {"this_property": ["r²SCAN single point with independent-particle optics (4 atoms, 10×10×10 k-mesh, 56 bands, k·p interpolation between the k-points): 23 s on 4 vCPUs (Intel Xeon)."]}}